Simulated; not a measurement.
{"formula": "Na6At5Cl", "space_group": "C2/m", "property": "electric field gradients and quadrupole couplings", "method": {"name": "r²SCAN+rVV10", "program": "dft", "known_error": "In our tests on 74 crystals, 83 quadrupole couplings of various elements lay typically 10% from the measured ones, and within 25% four times in five, though small ones can be far off."}, "notes": ["The gradients are for atoms at rest. Vzz is the tensor's principal value of largest size. A coupling is the size of eQVzz/h, for the isotope's tabulated quadrupole moment Q (Stone, IAEA, INDC(NDS)-0833, 2021). A site's number counts its element's sites in the structure's order.", "Spin–orbit coupling is left out, which can move the gradients at and beside At. In our tests it moved some heavy elements' by next to nothing, and Bi's in Bi₂Se₃ by over half.", "We haven't compared a gradient at At1, At2 and At3 with measurement, so the known error doesn't cover it.", "The remaining notes are on the crystal's structure and ground state.", "Nearly all the compounds of At from which the hull is built are copies of like elements' compounds, so a missing competing phase is likelier than usual.", "Spin–orbit coupling, left out unless a result names it, is strong in At. In our r²SCAN tests it raised four astatides' formation energies by 0.2 eV per At atom, lowered KAtF₄'s by as much, and narrowed the astatides' gaps by up to 0.9 eV.", "The gap in r²SCAN+rVV10 is typically 20 to 30% too narrow, by our tests.", "With spin–orbit coupling a gap in r²SCAN+rVV10 is usually too narrow, so it needn't be nearer the real one than the gap without."], "caution": "Some of these results are doubtful; see the notes after them.", "structure": {"cell": {"a": 7.9, "b": 13.667, "c": 7.87, "beta": 109.54}, "sites": [["Na", "4i", 0.275, 0, 0.7378], ["Na", "8j", 0.2291, 0.3482, 0.7329], ["At", "2a", 0, 0, 0], ["At", "4g", 0, 0.3292, 0], ["At", "4h", 0, 0.1663, 0.5], ["Cl", "2d", 0, 0.5, 0.5]], "relaxed_in": "r²SCAN+rVV10", "starting_structure": "a guess, made by putting other elements into another crystal's structure, with its cell estimated from like compounds, by learned potentials and a fit to DFT's volumes"}, "values": {"sites": {"Na1": {"Vzz_1e21_V_per_m2": 0.27, "asymmetry": 0.25, "isotope": "23Na", "quadrupole_coupling_size_MHz": 0.668, "highest_NQR_line_MHz": 0.337}, "Na2": {"Vzz_1e21_V_per_m2": 0.24, "asymmetry": 0.15, "isotope": "23Na", "quadrupole_coupling_size_MHz": 0.599, "highest_NQR_line_MHz": 0.3}, "At1": {"Vzz_1e21_V_per_m2": 15.8, "asymmetry": 0.37}, "At2": {"Vzz_1e21_V_per_m2": -9.31, "asymmetry": 1.0}, "At3": {"Vzz_1e21_V_per_m2": -13.7, "asymmetry": 0.01}, "Cl": {"Vzz_1e21_V_per_m2": 0.102, "asymmetry": 0.81, "Vzz_axis": "at 49° to its shortest bond (to Na)", "isotope": "35Cl", "quadrupole_coupling_size_MHz": 0.202, "highest_NQR_line_MHz": 0.111}}}, "ground_state": {"method": "r²SCAN+rVV10", "program": "dft", "energy_above_hull_meV_per_atom": 26, "magnetic_order": "none"}, "notes_on_the_results": {"notes": ["By Löwdin's projections, Cl's p orbital along the axis of Vzz holds 1.92 electrons, and the two across it 1.93 each on average. These counts move charge from anions to cations, so they compare only between sites with like neighbours, and to about 0.03 electron. In our tests an imbalance of under 0.2 electron followed the gradient poorly.", "Where the asymmetry is near 1, Vzz's sign and axis say little."]}, "run_times": {"this_property": ["r²SCAN+rVV10 single point with electric field gradients (12 atoms, 96 k-points): 23 s on 16 vCPUs (Intel Xeon).", "r²SCAN+rVV10 single point (12 atoms, 96 k-points): 21 s on 16 vCPUs (Intel Xeon).", "Together these used 12 vCPU-minutes."]}}